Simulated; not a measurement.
{"formula": "Nb2BAs", "space_group": "P6_3/mmc", "property": "optical response and colour of a metal", "method": {"name": "r²SCAN", "program": "dft", "known_error": "In our tests on 21 metals, its reflectance near 633 nm missed the measured one by 4 percentage points in the median, but by 19 to 28 in copper, TiN and AuAl₂, and in an earlier test by 38 in VN."}, "notes": ["The spectrum is that of independent particles, without local fields or spin–orbit coupling. The free electrons' damping isn't calculated, but taken as 0.1 eV. The transitions between bands are smeared by 0.1 eV, and their lifetimes, which would smooth peaks and dips, are left out.", "A reflectance is a flat surface's at normal incidence, and the colour is that of its mirror reflection in daylight. They and ε are means over polarisations. The film is free-standing and has that mean ε, and the sunlight is AM1.5G. The sphere is far smaller than the wavelength, and a value for a range is a mean over photon energy. The dip is the lowest clear local minimum from 390 to 750 nm, and its place is only rough.", "The lowest plasmon is taken as the first energy at which ε₁ rises through zero with an ε₂ under 2, or under 5 if that zero is sharp. The strongest peak of energy loss can lie far higher. Over 8 eV ε₁ often grazes zero, so the plasmon can be many eV wide, and another zero could have counted. Its energy hasn't been tested against measurement."], "structure": {"cell": {"a": 3.386, "c": 12.003}, "sites": [["Nb", "4f", "1/3", "2/3", 0.6006], ["B", "2a", 0, 0, 0], ["As", "2c", "1/3", "2/3", 0.25]], "relaxed_in": "r²SCAN", "starting_structure": "a calculated one from the Open Quantum Materials Database"}, "values": {"unscreened_plasma_energy_of_free_electrons_eV": 3.14, "least_unscreened_plasma_energy_over_polarisations_eV": 2.66, "polarisation_of_plasmon_and_onset": "along c", "lowest_plasmon_eV": 20.99, "interband_onset_eV": null, "reflectance_percent": {"450 nm": 46, "550 nm": 44, "633 nm": 48, "650 nm": 49}, "permittivity_at_633_nm": {"ε1": 3.4, "ε2": 15}, "dip_in_reflectance": {"wavelength_nm": 520, "reflectance_percent": 44}, "interband_ε2": {"0.5 eV": 45, "0.75 eV": 43, "1 eV": 38, "1.25 eV": 33, "1.5 eV": 26, "2 eV": 15, "3 eV": 17, "5 eV": 15}, "colour_CIELAB": {"L*": 73, "a*": 3, "b*": -1, "C*": 3}, "sunlight_absorbed_by_an_opaque_piece_percent": 47, "daylight_through_a_10_nm_film_percent": 30, "width_of_hyperbolic_range_eV": 0.0, "absorption_of_a_small_sphere_in_water_um2_per_um3": {"400 to 700 nm": 11, "700 to 1350 nm": 4.8}, "mean_interband_ε2_from_800_to_2500_nm": 37}, "ground_state": {"method": "r²SCAN", "program": "dft", "energy_above_hull_meV_per_atom": 22, "magnetic_order": "none"}, "notes_on_the_results": {"notes": ["The free electrons' plasma energy is 3.14 eV (2.7 across c and 3.9 along c). The plasmon is given for light polarised along c, where the crystal conducts best. That polarisation's ε₁ first rises through zero at 0.51 eV, but with an ε₂ of 66 that is too damped to count as a plasmon. The lowest zero that is sharp, or has little loss, is the plasmon at 20.99 eV.", "Up to 8 eV, the mean ε₂ of the transitions between bands has a local peak of 17 at 4.5 eV. For light polarised along c, the ε₂ of the transitions between bands is already over 1 at 0.3 eV, the lowest energy that is looked at, so no onset is given. A clear window, in which it stays under 1 just above the plasmon, is looked for only where the plasmon lies under 5 eV.", "At 633 nm, by axis, ε is 8.1 + 14i across c and −5.9 + 18i along c. Depending on the polarisation, it reflects 42% across c and 59% along c, a contrast of 17 points.", "The absorption of a small sphere of it in water has no strong, clear peak between 0.5 and 5 eV, but rises to 32 μm² per μm³ by 5 eV. The sphere's plasmon needs ε₁ near −3.5 and a small ε₂.", "From 1.12 eV to 2.25 eV, ε₁ is negative for one polarisation and positive for another, and that is the widest of several such stretches. But to count as hyperbolic it has to be larger in size than ε₂ in both, and no such range is 0.05 eV wide. Within that stretch it comes nearest at 1.79 eV, where ε is 6.9 + 15i across c and −10 + 22i along c."]}, "run_times": {"this_property": ["r²SCAN single point with independent-particle optics (8 atoms, 676 k-points, 103 bands, k·p interpolation between the k-points): 50 s on 4 vCPUs (AMD EPYC)."]}}